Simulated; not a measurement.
{"formula": "ZnZr4S8", "space_group": "R-3m", "property": "optical response and colour of a metal", "method": {"name": "r²SCAN", "program": "dft", "known_error": "In our tests on 21 metals, its reflectance near 633 nm missed the measured one by 4 percentage points in the median, but by 19 to 28 in copper, TiN and AuAl₂, and in an earlier test by 38 in VN."}, "notes": ["The spectrum is that of independent particles, without local fields or spin–orbit coupling. The free electrons' damping isn't calculated, but taken as 0.1 eV. The transitions between bands are smeared by 0.1 eV, and their lifetimes, which would smooth peaks and dips, are left out.", "A reflectance is a flat surface's at normal incidence, and the colour is that of its mirror reflection in daylight. They and ε are means over polarisations. The film is free-standing and has that mean ε, and the sunlight is AM1.5G. The sphere is far smaller than the wavelength, and a value for a range is a mean over photon energy.", "The lowest plasmon is taken as the first energy at which ε₁ rises through zero with an ε₂ under 2, or under 5 if that zero is sharp. The strongest peak of energy loss can lie far higher. Over 8 eV ε₁ often grazes zero, so the plasmon can be many eV wide, and another zero could have counted. Its energy hasn't been tested against measurement."], "values": {"unscreened_plasma_energy_of_free_electrons_eV": 2.6, "least_unscreened_plasma_energy_over_polarisations_eV": 1.98, "polarisation_of_plasmon_and_onset": "across c", "lowest_plasmon_eV": 19.48, "interband_onset_eV": null, "reflectance_percent": {"450 nm": 39, "550 nm": 30, "633 nm": 22, "650 nm": 22}, "permittivity_at_633_nm": {"ε1": 7.6, "ε2": 1.2}, "interband_ε2": {"0.5 eV": 10, "0.75 eV": 11, "1 eV": 4.3, "1.25 eV": 3.4, "1.5 eV": 1.7, "2 eV": 1.1, "3 eV": 6.7, "5 eV": 6.4}, "colour_CIELAB": {"L*": 61, "a*": -6, "b*": -11, "C*": 13}, "sunlight_absorbed_by_an_opaque_piece_percent": 70, "daylight_through_a_10_nm_film_percent": 62, "width_of_hyperbolic_range_eV": 0.0, "absorption_of_a_small_sphere_in_water_um2_per_um3": {"400 to 700 nm": 9.1, "700 to 1350 nm": 10}, "mean_interband_ε2_from_800_to_2500_nm": 5.9}, "structure": {"cell": {"a": 7.248, "c": 18.587}, "sites": [["Zn", "3a", 0, 0, 0], ["Zr", "3b", 0, 0, 0.5], ["Zr", "9d", 0.5, 0, 0.5], ["S", "6c", 0, 0, 0.2458], ["S", "18h", 0.1643, 0.8357, 0.0844]], "relaxed_in": "r²SCAN", "starting_structure": "a calculated one from the Alexandria database"}, "ground_state": {"method": "r²SCAN", "program": "dft", "energy_above_hull_meV_per_atom": 88, "magnetic_order": "none"}, "notes_on_the_results": {"notes": ["The free electrons' plasma energy is 2.60 eV (2.9 across c and 2.0 along c). The plasmon is given for light polarised across c, where the crystal conducts best. That polarisation's ε₁ first rises through zero at 1.31 eV, but with an ε₂ of 3.8 that is too damped to count as a plasmon. With such a loss a zero counts only if its width is under a fifth of its energy, and this one's width is 0.88 eV. The lowest zero that is sharp, or has little loss, is the plasmon at 19.48 eV.", "Up to 8 eV, the mean ε₂ of the transitions between bands has local peaks of 12 at 2.7 eV and 11 at 6.0 eV. For light polarised across c, the ε₂ of the transitions between bands is already over 1 at 0.3 eV, the lowest energy that is looked at, so no onset is given. But it falls under 1 higher up. Counting only energies below 5 eV, it stays there longest from 1.57 eV, and that stretch ends at 2.15 eV. A clear window, in which it stays under 1 just above the plasmon, is looked for only where the plasmon lies under 5 eV.", "Between 0.5 and 5 eV, a small sphere of it in water absorbs with its most prominent peak at 1.24 eV, where its cross-section for each volume is 15 μm² per μm³ and ε is −0.58 + 4.6i for the polarisation that absorbs most. By 5 eV that cross-section has risen further, to 21. The sphere's plasmon needs ε₁ near −3.5 and a small ε₂.", "From 6.49 eV to 7.92 eV, ε₁ is negative for one polarisation and positive for another, and that is the widest of several such stretches. But to count as hyperbolic it has to be larger in size than ε₂ in both, and no such range is 0.05 eV wide. Within that stretch it comes nearest at 7.56 eV, where ε is −1.5 + 5.0i across c and 1.7 + 6.0i along c."]}, "run_times": {"this_property": ["r²SCAN single point with independent-particle optics (13 atoms, 6×6×6 k-mesh, 156 bands, k·p interpolation between the k-points): 60 s on 4 vCPUs (AMD EPYC)."]}}